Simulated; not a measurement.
{"formula": "ScZnAl2", "space_group": "Ama2", "property": "electric field gradients and quadrupole couplings", "method": {"name": "r²SCAN", "program": "dft", "known_error": "In our tests on 74 crystals, 83 quadrupole couplings of various elements lay typically 10% from the measured ones, and within 25% four times in five, though small ones can be far off."}, "notes": ["The gradients are for atoms at rest. Vzz is the tensor's principal value of largest size. A coupling is the size of eQVzz/h, for the isotope's tabulated quadrupole moment Q (Stone, IAEA, INDC(NDS)-0833, 2021). A site's number counts its element's sites in the structure's order."], "caution": "Some of these results are doubtful; see the notes after them.", "values": {"sites": {"Sc": {"Vzz_1e21_V_per_m2": 1.63, "asymmetry": 0.1, "isotope": "45Sc", "quadrupole_coupling_size_MHz": 8.69, "highest_NQR_line_MHz": 1.86}, "Zn": {"Vzz_1e21_V_per_m2": -2.03, "asymmetry": 0.65, "isotope": "67Zn", "quadrupole_coupling_size_MHz": 5.98, "highest_NQR_line_MHz": 1.68}, "Al1": {"Vzz_1e21_V_per_m2": -1.26, "asymmetry": 0.8, "Vzz_axis": "towards a neighbouring Sc", "isotope": "27Al", "quadrupole_coupling_size_MHz": 4.45, "highest_NQR_line_MHz": 1.22}, "Al2": {"Vzz_1e21_V_per_m2": 1.07, "asymmetry": 0.88, "Vzz_axis": "at 36° to its shortest bond (to Al)", "isotope": "27Al", "quadrupole_coupling_size_MHz": 3.78, "highest_NQR_line_MHz": 1.02}}}, "structure": {"cell": {"a": 4.647, "b": 10.04, "c": 5.76}, "sites": [["Sc", "4b", 0.25, 0.166, 0], ["Zn", "4b", 0.25, 0.4192, 0.2404], ["Al", "4b", 0.25, 0.1571, 0.5011], ["Al", "4b", 0.25, 0.4193, 0.759]], "relaxed_in": "r²SCAN", "starting_structure": "a calculated one from the Open Quantum Materials Database"}, "ground_state": {"method": "r²SCAN", "program": "dft", "energy_above_hull_meV_per_atom": 47, "magnetic_order": "none"}, "notes_on_the_results": {"notes": ["By Löwdin's projections, Al1's p orbital along the axis of Vzz holds 0.91 electrons, and the two across it 0.86 each on average; Al2's p orbital along the axis of Vzz holds 0.84 electrons, and the two across it 0.80 each on average. These counts move charge from anions to cations, so they compare only between sites with like neighbours, and to about 0.03 electron. In our tests an imbalance of under 0.2 electron followed the gradient poorly.", "At Sc and Zn, a coarser mesh of k-points may change the gradient by up to a quarter, or by 0.04 × 10²¹ V/m² where it is small.", "Where the asymmetry is near 1, Vzz's sign and axis say little.", "The remaining notes are on the crystal's structure and ground state.", "Another structure of this formula, one from Alexandria in space group P4/mmm, lies 44 meV per atom below the crystal."]}, "run_times": {"this_property": ["r²SCAN single point with electric field gradients, 2 runs (8 atoms): 11 s (1,344 k-points) and 26 s (2,940 k-points) on 16 vCPUs.", "r²SCAN single point (8 atoms, 720 k-points): 35 s on 4 vCPUs (Intel Xeon).", "Together these used 12 vCPU-minutes."]}}